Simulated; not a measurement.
{"formula": "CoV2Te6", "space_group": "C2/m", "property": "orbital make-up of the electronic states", "method": {"name": "r²SCAN+rVV10, with Löwdin's projections of the states", "program": "our DFT code", "known_error": "In our tests on 61 crystals, our DFT code and VASP agreed within 0.05 eV on a centre and 1 point on a share nine times in ten, but another choice of orbitals often changes a share by 10 to 60% of itself, and typically moves a centre by 0.1 eV, or by 0.3 for an early metal's d and 0.7 for a metal's p."}, "notes": ["Our DFT code projects the states on free atoms' orbitals, made orthogonal by Löwdin's method, and our own script averages over energy, so counts and shares are approximate.", "A shell's centre is the mean energy of the middle 80% of its filled states, over all its element's atoms, and its marks are the means around their 10% and 90% points. Its count includes its share of the bonds, so a formally empty shell has one too.", "Energies are from the Fermi level, and states are counted down to −12 eV, or −17 for V 3d, Te 5s and Te 5p. A shell may have gaps between its marks, so its centre is a mean and needn't be a level. Weight in a distant band can pull a mark far out, and the centre too.", "Densities of states are of both spins, and are converged to about 5%, except beside narrow peaks and in dips. Those at the Fermi level are averaged over about 0.1 eV, so beside a steep edge they take in its tail.", "The rest of the states lies in shells that aren't named, such as most elements' outer s, or in no orbital, as between the atoms. Most metals' empty p shells aren't projected on, so their neighbours' counts and shares take in part of that weight.", "These states are calculated without spin–orbit coupling, which would split Te 5p.", "The remaining notes are on the crystal's structure and ground state.", "r²SCAN+rVV10 can give a metal moments that are too large, or that the real one lacks, and can choose the wrong order."], "caution": "The crystal's structure or ground state is in some doubt; see the notes after the results.", "values": {"filled_shells": {"Co 3d": {"electrons_per_atom": 8.0, "centre_eV": -1.56, "lower_mark_eV": -3.4, "upper_mark_eV": -0.6}, "V 3d": {"electrons_per_atom": 3.9, "centre_eV": -1.8, "lower_mark_eV": -4.5, "upper_mark_eV": -0.5}, "Te 5s": {"electrons_per_atom": 1.9, "centre_eV": -11.3, "lower_mark_eV": -12.5, "upper_mark_eV": -8.0}, "Te 5p": {"electrons_per_atom": 4.2, "centre_eV": -3.01, "lower_mark_eV": -5.1, "upper_mark_eV": -0.9}}, "states_at_the_fermi_level_per_eV_per_atom": 0.49, "mean_states_per_eV_per_atom_in_ranges_from_the_fermi_level": {"−1.5 to 0 eV": 0.98, "−0.3 to 0 eV": 0.5, "0 to 0.3 eV": 0.47, "0 to 1.5 eV": 0.59}, "shares_at_the_fermi_level_percent": {"Te 5p": 44, "V 3d": 43, "Co 3d": 10, "Te 5s": 1, "the rest": 2}, "states_at_the_fermi_level_per_eV_per_atom_of_its_element": {"Co 3d": 0.44, "V 3d": 0.95, "Te 5s": 0.008, "Te 5p": 0.32}}, "structure": {"cell": {"a": 14.262, "b": 3.629, "c": 8.95, "beta": 103.89}, "sites": [["Co", "2a", 0, 0, 0], ["V", "4i", 0.3151, 0, 0.6413], ["Te", "4i", 0.0375, 0, 0.2924], ["Te", "4i", 0.3216, 0, 0.3462], ["Te", "4i", 0.3709, 0, 0.9587]], "relaxed_in": "r²SCAN+rVV10", "starting_structure": "a calculated one from the Open Quantum Materials Database"}, "ground_state": {"method": "r²SCAN+rVV10", "program": "our DFT code", "energy_above_hull_meV_per_atom": 86, "magnetic_order": "antiferromagnetic", "kind_of_order_is_decided_in_this_method": false}, "notes_on_the_results": {"notes": ["Within 1.5 eV of the Fermi level the density of states, per eV and atom and averaged over about 0.1 eV, is highest (1.67) at −0.95 eV. It stays above half of that from −1.38 to −0.53 eV. Within 1.5 eV of the Fermi level it is lowest (0.26) at +0.55 eV.", "The remaining notes are on the crystal's structure and ground state.", "The crystal's relaxation moved far from the starting structure.", "The magnetic order is undecided, since the lowest states are too close to rank with confidence."]}, "run_times": {"this_property": ["Our DFT code, r²SCAN+rVV10 single point with density of states (18 atoms, 10×10×10 k-mesh, 19×19×19 k-mesh for the density of states, spin-polarised): 66 min on 16 vCPUs (Intel Xeon)."]}}